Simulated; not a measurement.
{"subject": "A step of wet etching: the Si–N bond of Si(OSi(OH)₃)(OH)₂–NHSiH₃, attacked in water by F⁻, with 3 further water molecules", "context": "The cluster is a free molecule that stands for one site of nitride with silica on it, with no lattice to hold it. The etchant is met in ammonium fluoride and buffered HF. Clusters and etchants are crossed systematically, so this needn't be a workable etch, and one step's rate isn't a film's etch rate.", "cluster_smiles": "O[Si](O)(O)O[Si:1](O)(O)[NH:2][SiH3]", "etchant_smiles": "[F-:3]", "numbered_atoms": "1 is the centre, 2 leaves it, and 3 or an atom like it attacks. Protons on N, O, S and halogens are free to move, so the names are of the starting forms.", "total_charge": -1, "method": {"search": "A learned potential (OrbMol-v2), with a correction for the solvent that we fitted to DFT, searched at random for the complexes, intermediates and saddles, with protons passing directly or by way of the other molecules. It kept only paths on which the named etchant breaks the named bond, though a water may bind the centre too, and which leave the cluster's other bonds whole. So an attack by another of the molecules, on another bond or on a capping group may be faster. Most of that search ran on a quicker network that we taught to copy the potential, which then refined the lowest. All structures are closed shells, so no path by way of radicals, or of the solid's own electrons and holes, was searched.", "structures_and_vibrations": "B3LYP-D4 in PySCF, in a C-PCM continuum of water with SMD's radii (but at least 2 Å for metals), then converged the lowest candidates, followed each saddle downhill to both its ends by relaxations in short steps, and gave the vibrations, by differences of its forces. Its basis is def2-SVP on H to F, and def2-TZVP on heavier atoms without the main groups' f functions, with diffuse functions on N, chalcogens and halogens. Every structure, vibration and energy here is from DFT or beyond. ", "energies": "Final energies are single points by PySCF, in the def2-TZVPD basis with density fitting, in SMD's continuum of water at 25 °C, with SMD18's radii for Br and I and at least 2 Å for each metal. Elements past Kr have def2's scalar-relativistic core potentials, and there is no other relativity, no spin–orbit coupling and no counterpoise correction. The second continuum is C-PCM, with 1.2 times the van der Waals radii (1.32 Å for H, and at least 2.4 Å for metals) and no surface tensions. The values in a vacuum are on the same structures. There most ions with two or more negative charges don't bind their last electrons, which only the basis holds in. CCSD(T) is a composite estimate of its basis limit in a vacuum, with ωB97M-V's solvation energy added: Hartree–Fock in quadruple zeta, MP2's correlation extrapolated from triple and quadruple zeta (both by PySCF), and Psi4's DLPNO-CCSD(T) less its local MP2 in triple zeta, with its normal cut-offs, but for a tight one on pairs and looser ones on triples. The bases are jun-cc-pV(n+d)Z for H, B to F and Al to Cl, cc-pwCVnZ for the d block, and aug-cc-pwCVnZ less its highest diffuse shell for the heavier p block, with core potentials from Cu on. The d block's outer cores and the heavier p block's d shells are correlated, and other cores are frozen. On 14 small reactions of ours, the local approximation was 0.014 eV (0.6% of their mean size) from canonical CCSD(T) on average, and at most 0.04 eV (3%), and bound every complex a little too weakly.", "charges_and_bond_orders": "Charges, Wiberg's bond orders (both in intrinsic atomic orbitals) and frontier levels are ωB97M-V's in SMD. Atoms are numbered by their lines in that point's own structure, and angles are in degrees.", "free_energies": "A free energy adds to each method's energy the zero-point and thermal terms of a rigid rotor and harmonic oscillator, with Grimme's free-rotor entropy for soft modes, at 1 mol/L. Each state is the lowest arrangement that was found for it, with no symmetry number or entropy of conformers, so values are for one bond. Changes of conformer and of hydrogen bonds, the moves of protons away from an intermediate's centre or within the reactants' and products' complexes, and a metal's uptake of water are all taken to be fast.", "barriers_and_rates": "The barrier is the largest rise in free energy along the path, from the separate reactants, their complex, or any intermediate that is reached before that rise's top. B3LYP-D4, with estimated thermal terms, judges which minima off the path are so reached. But where such a minimum seemed deep enough to raise the barrier, and its way in lay within about 30 kJ/mol of that top, ωB97M-V at 25 °C settles it for all methods. Every method's barrier is along the path that is lowest by ωB97M-V, which needn't be its own lowest. Rates are Eyring's, with no tunnelling or recrossing. The continuum is that of pure water at 25 °C at every temperature, which is a rough stand-in for a hot or concentrated bath, and its own entropy is counted in the energy. Bringing molecules together costs a gas's entropy here, so a barrier from the separate reactants probably grows too fast with temperature, by roughly 15 kJ/mol in 100 K, and these rates give no reliable activation energy."}, "known_errors": "These calculations missed their check against measurements, in every method. On 31 measured rates of molecules in water, ωB97M-V's barriers are 13 kJ/mol (17%) off on average, which is over a hundredfold in rate. It orders 49 of 53 clearly different pairs of molecules' rates rightly, but its differences are about as far off as the measured ones are large. Against 19 etch rates of Si, Ge and their compounds, each taken as one site's barrier, it's 27 kJ/mol (30%) off, and orders only 16 of 21 clear pairs rightly, so it doesn't predict selectivities. Its 22 activation energies are 30 kJ/mol (51%) too low on average. No molecule tested an oxidation, fluoride's attack on Si, or any bond of Si or Ge but Si–O, and nothing tested HfO₂, ZrO₂, a low-k film or any III–V compound but AlN. For Si–N bonds, ωB97M-V's barriers are 38 kJ/mol (40%) too low on average against six etch rates of silicon nitride, and they wrongly make it faster than silica in dilute HF. In our own tests, three new searches in place of the one, with an earlier and less thorough way of following them up, moved 102 barriers by 4 kJ/mol (6%) on average, 13 of them by over 10, and by at most 26. Converging and vibrating the structures again in a triple-zeta basis on every atom moved 21 smaller cases' barriers by 1.2 kJ/mol (1.4%) on average, and by at most 4. The forces leave out the grid's response. Adding it, on a finer grid, moved 34 structures' free energies by 0.3 kJ/mol on average (0.4% of a typical barrier), and by at most 3.", "separate_reactants": {"about": "The zero of every level is the cluster alone at 1 mol/L, and the etchant together with its waters at 1 mol/L, each in the continuum.", "cluster": {"centre": "Si6", "centre's_charge": 1.92, "centre's_neighbours": [{"atoms": "Si6–N9", "group": "NH(Si), which leaves", "length_ang": 1.702, "bond_order": 0.79, "charge": -1.21, "hydrogen_bonds_accepted": 0}, {"atoms": "Si6–O5", "group": "O(Si)", "length_ang": 1.635, "bond_order": 0.68, "charge": -1.02, "hydrogen_bonds_accepted": 0, "angle_from_the_leaving_atom": 104}, {"atoms": "Si6–O7", "group": "OH", "length_ang": 1.637, "bond_order": 0.76, "charge": -0.91, "hydrogen_bonds_accepted": 0, "angle_from_the_leaving_atom": 115}, {"atoms": "Si6–O8", "group": "OH", "length_ang": 1.64, "bond_order": 0.75, "charge": -0.91, "hydrogen_bonds_accepted": 0, "angle_from_the_leaving_atom": 115}], "highest_filled_eV": -9.941, "lowest_empty_eV": 0.56, "imaginary_modes_counted_as_real_per_cm": ["16i"]}, "etchant_with_its_waters": {"molecules": "F⁻ + 3 H₂O", "highest_filled_eV": -11.043, "imaginary_modes_counted_as_real_per_cm": ["44i"]}}, "mechanism": "associative: the centre takes a new group, and the bond breaks afterwards", "lowest_path_found": [{"point": "the reactants' complex", "molecules": "Si₃H₉NO₆ + F⁻ + 3 H₂O", "free_energy_at_25_C_kJ_per_mol": {"ωB97M-V": 1.4, "PBE0-D3(BJ)": -6.4, "r²SCAN-D4": -11.4, "LC-ωPBE-D3(BJ)": 5.7, "ωB97M-V in C-PCM": -9.5}, "energy_without_thermal_terms_by_ωB97M-V_kJ_per_mol": -80.8, "centre": "Si6", "centre's_charge": 1.89, "centre's_neighbours": [{"atoms": "Si6–N9", "group": "NH(Si), which leaves", "length_ang": 1.709, "bond_order": 0.77, "charge": -1.21, "hydrogen_bonds_accepted": 0}, {"atoms": "Si6–O5", "group": "O(Si)", "length_ang": 1.638, "bond_order": 0.68, "charge": -1.03, "hydrogen_bonds_accepted": 0, "angle_from_the_leaving_atom": 105}, {"atoms": "Si6–O7", "group": "OH", "length_ang": 1.632, "bond_order": 0.78, "charge": -0.96, "hydrogen_bonds_accepted": 0, "angle_from_the_leaving_atom": 112}, {"atoms": "Si6–O8", "group": "OH", "length_ang": 1.638, "bond_order": 0.77, "charge": -0.94, "hydrogen_bonds_accepted": 0, "angle_from_the_leaving_atom": 109}]}, {"point": "saddle 1", "what": "Between the two ends of its descents, Si6–F11 forms.", "unstable_mode_per_cm": "155i", "that_mode_mostly_changes": ["Si6–F11"], "free_energy_at_25_C_kJ_per_mol": {"ωB97M-V": 27.7, "PBE0-D3(BJ)": 31.6, "r²SCAN-D4": 20.4, "LC-ωPBE-D3(BJ)": 38.1, "ωB97M-V in C-PCM": 20.3}, "energy_without_thermal_terms_by_ωB97M-V_kJ_per_mol": -62.6, "centre": "Si6", "centre's_charge": 1.87, "centre's_neighbours": [{"atoms": "Si6–N9", "group": "NH(Si), which leaves", "length_ang": 1.715, "bond_order": 0.76, "charge": -1.19, "hydrogen_bonds_accepted": 0}, {"atoms": "Si6–O5", "group": "O(Si)", "length_ang": 1.639, "bond_order": 0.69, "charge": -1.02, "hydrogen_bonds_accepted": 0, "angle_from_the_leaving_atom": 118}, {"atoms": "Si6–O7", "group": "OH", "length_ang": 1.656, "bond_order": 0.74, "charge": -0.91, "hydrogen_bonds_accepted": 0, "angle_from_the_leaving_atom": 121}, {"atoms": "Si6–O8", "group": "OH", "length_ang": 1.704, "bond_order": 0.61, "charge": -0.89, "hydrogen_bonds_accepted": 1, "angle_from_the_leaving_atom": 99}, {"atoms": "Si6–F11", "group": "F", "length_ang": 2.207, "bond_order": 0.21, "charge": -0.66, "hydrogen_bonds_accepted": 2, "angle_from_the_leaving_atom": 82}]}, {"point": "intermediate 1", "what": "an adduct", "molecules": "Si₃H₉NO₆F⁻ + 3 H₂O", "free_energy_at_25_C_kJ_per_mol": {"ωB97M-V": 14.6, "PBE0-D3(BJ)": 20.5, "r²SCAN-D4": 9.3, "LC-ωPBE-D3(BJ)": 26.5, "ωB97M-V in C-PCM": 3.8}, "energy_without_thermal_terms_by_ωB97M-V_kJ_per_mol": -80.4, "centre": "Si6", "centre's_charge": 1.86, "centre's_neighbours": [{"atoms": "Si6–N9", "group": "NH(Si), which leaves", "length_ang": 1.733, "bond_order": 0.75, "charge": -1.19, "hydrogen_bonds_accepted": 0}, {"atoms": "Si6–O5", "group": "O(Si)", "length_ang": 1.716, "bond_order": 0.57, "charge": -1.04, "hydrogen_bonds_accepted": 0, "angle_from_the_leaving_atom": 94}, {"atoms": "Si6–O7", "group": "OH", "length_ang": 1.699, "bond_order": 0.66, "charge": -0.88, "hydrogen_bonds_accepted": 1, "angle_from_the_leaving_atom": 122}, {"atoms": "Si6–O8", "group": "OH", "length_ang": 1.715, "bond_order": 0.62, "charge": -0.85, "hydrogen_bonds_accepted": 2, "angle_from_the_leaving_atom": 121}, {"atoms": "Si6–F11", "group": "F", "length_ang": 1.777, "bond_order": 0.43, "charge": -0.66, "hydrogen_bonds_accepted": 0, "angle_from_the_leaving_atom": 88}]}, {"point": "saddle 2", "what": "Between the two ends of its descents, H19 moves from O13 to N9 and H27 moves from O4 to O13.", "unstable_mode_per_cm": "972i", "that_mode_mostly_changes": ["O13–H19", "N9–H19"], "free_energy_at_25_C_kJ_per_mol": {"ωB97M-V": 55.4, "PBE0-D3(BJ)": 49.4, "r²SCAN-D4": 33.9, "LC-ωPBE-D3(BJ)": 60.6, "ωB97M-V in C-PCM": 50.4}, "energy_without_thermal_terms_by_ωB97M-V_kJ_per_mol": -32.9, "centre": "Si6", "centre's_charge": 1.88, "centre's_neighbours": [{"atoms": "Si6–N9", "group": "NH₂(Si), which leaves", "length_ang": 1.891, "bond_order": 0.5, "charge": -1.04, "hydrogen_bonds_accepted": 0}, {"atoms": "Si6–O5", "group": "O(Si)", "length_ang": 1.656, "bond_order": 0.66, "charge": -1.02, "hydrogen_bonds_accepted": 0, "angle_from_the_leaving_atom": 92}, {"atoms": "Si6–O7", "group": "OH", "length_ang": 1.673, "bond_order": 0.71, "charge": -0.91, "hydrogen_bonds_accepted": 0, "angle_from_the_leaving_atom": 90}, {"atoms": "Si6–O8", "group": "OH", "length_ang": 1.685, "bond_order": 0.69, "charge": -0.9, "hydrogen_bonds_accepted": 1, "angle_from_the_leaving_atom": 89}, {"atoms": "Si6–F11", "group": "F", "length_ang": 1.77, "bond_order": 0.46, "charge": -0.63, "hydrogen_bonds_accepted": 1, "angle_from_the_leaving_atom": 177}], "other_changing_bonds": [{"atoms": "O4–H27", "length_ang": 1.056, "bond_order": 0.6}, {"atoms": "N9–H19", "length_ang": 1.244, "bond_order": 0.48}, {"atoms": "O13–H19", "length_ang": 1.281, "bond_order": 0.38}, {"atoms": "O13–H27", "length_ang": 1.453, "bond_order": 0.24}]}, {"point": "intermediate 2", "what": "an adduct", "molecules": "Si₃H₉NO₆F⁻ + 3 H₂O", "free_energy_at_25_C_kJ_per_mol": {"ωB97M-V": 24.3, "PBE0-D3(BJ)": 25.9, "r²SCAN-D4": 14.3, "LC-ωPBE-D3(BJ)": 31.8, "ωB97M-V in C-PCM": 24.0}, "energy_without_thermal_terms_by_ωB97M-V_kJ_per_mol": -71.1, "centre": "Si6", "centre's_charge": 1.89, "centre's_neighbours": [{"atoms": "Si6–N9", "group": "NH₂(Si), which leaves", "length_ang": 1.972, "bond_order": 0.41, "charge": -0.95, "hydrogen_bonds_accepted": 0}, {"atoms": "Si6–O5", "group": "O(Si)", "length_ang": 1.647, "bond_order": 0.68, "charge": -1.03, "hydrogen_bonds_accepted": 0, "angle_from_the_leaving_atom": 89}, {"atoms": "Si6–O7", "group": "OH", "length_ang": 1.666, "bond_order": 0.72, "charge": -0.92, "hydrogen_bonds_accepted": 0, "angle_from_the_leaving_atom": 87}, {"atoms": "Si6–O8", "group": "OH", "length_ang": 1.669, "bond_order": 0.71, "charge": -0.92, "hydrogen_bonds_accepted": 0, "angle_from_the_leaving_atom": 86}, {"atoms": "Si6–F11", "group": "F", "length_ang": 1.735, "bond_order": 0.49, "charge": -0.62, "hydrogen_bonds_accepted": 1, "angle_from_the_leaving_atom": 177}]}, {"point": "saddle 3", "what": "Between the two ends of its descents, Si6–N9 breaks.", "unstable_mode_per_cm": "184i", "that_mode_mostly_changes": ["Si6–N9"], "free_energy_at_25_C_kJ_per_mol": {"ωB97M-V": 31.7, "PBE0-D3(BJ)": 35.0, "r²SCAN-D4": 21.0, "LC-ωPBE-D3(BJ)": 45.1, "ωB97M-V in C-PCM": 27.0}, "energy_without_thermal_terms_by_ωB97M-V_kJ_per_mol": -59.0, "centre": "Si6", "centre's_charge": 1.93, "centre's_neighbours": [{"atoms": "Si6–N9", "group": "NH₂(Si), which leaves", "length_ang": 2.417, "bond_order": 0.2, "charge": -0.98, "hydrogen_bonds_accepted": 0}, {"atoms": "Si6–O5", "group": "O(Si)", "length_ang": 1.621, "bond_order": 0.73, "charge": -1.03, "hydrogen_bonds_accepted": 0, "angle_from_the_leaving_atom": 83}, {"atoms": "Si6–O7", "group": "OH", "length_ang": 1.649, "bond_order": 0.74, "charge": -0.9, "hydrogen_bonds_accepted": 0, "angle_from_the_leaving_atom": 79}, {"atoms": "Si6–O8", "group": "OH", "length_ang": 1.633, "bond_order": 0.77, "charge": -0.93, "hydrogen_bonds_accepted": 0, "angle_from_the_leaving_atom": 85}, {"atoms": "Si6–F11", "group": "F", "length_ang": 1.675, "bond_order": 0.54, "charge": -0.61, "hydrogen_bonds_accepted": 1, "angle_from_the_leaving_atom": 176}]}, {"point": "the products' complex", "molecules": "Si₂H₄O₆F⁻ + SiH₅N + 3 H₂O", "free_energy_at_25_C_kJ_per_mol": {"ωB97M-V": -14.2, "PBE0-D3(BJ)": -19.0, "r²SCAN-D4": -29.2, "LC-ωPBE-D3(BJ)": -5.7, "ωB97M-V in C-PCM": -21.8}, "energy_without_thermal_terms_by_ωB97M-V_kJ_per_mol": -97.7, "centre": "Si6", "centre's_charge": 1.93, "centre's_neighbours": [{"atoms": "Si6–N9", "group": "NH₂(Si), which leaves", "length_ang": 3.605, "bond_order": 0, "charge": -1.0, "hydrogen_bonds_accepted": 1}, {"atoms": "Si6–O5", "group": "O(Si)", "length_ang": 1.644, "bond_order": 0.68, "charge": -1.03, "hydrogen_bonds_accepted": 0}, {"atoms": "Si6–O7", "group": "OH", "length_ang": 1.634, "bond_order": 0.76, "charge": -0.95, "hydrogen_bonds_accepted": 0}, {"atoms": "Si6–O8", "group": "O", "length_ang": 1.585, "bond_order": 0.93, "charge": -1.05, "hydrogen_bonds_accepted": 3}, {"atoms": "Si6–F11", "group": "F", "length_ang": 1.624, "bond_order": 0.6, "charge": -0.6, "hydrogen_bonds_accepted": 0}]}], "barrier": {"at_25_C_kJ_per_mol": {"ωB97M-V": 55.4, "PBE0-D3(BJ)": 55.8, "r²SCAN-D4": 45.3, "LC-ωPBE-D3(BJ)": 60.6, "ωB97M-V in C-PCM": 59.9}, "range_over_the_methods_kJ_per_mol": 15.3, "that_range_as_percent_of_ωB97M-V's_barrier": 28, "by_ωB97M-V_it_runs": "from the separate reactants to saddle 2", "its_parts_by_ωB97M-V_kJ_per_mol": {"energy_in_a_vacuum": -143.7, "the_continuum": 110.8, "zero_point_energy": 15.2, "thermal_enthalpy": -12.5, "minus_T_times_entropy": 85.7}, "the_same_rise_by_the_structures'_B3LYP-D4_kJ_per_mol": 61.2}, "rates": [{"celsius": 25, "barrier_by_ωB97M-V_kJ_per_mol": 55.4, "log10_of_the_rate_per_second_with_1_mol_per_L_of_etchant": {"ωB97M-V": 3.1, "PBE0-D3(BJ)": 3.0, "r²SCAN-D4": 4.9, "LC-ωPBE-D3(BJ)": 2.2, "ωB97M-V in C-PCM": 2.3}, "log10_of_the_dilute_rate_constant_from_the_separate_reactants_by_ωB97M-V_L_per_mol_s": 3.1}, {"celsius": 80, "barrier_by_ωB97M-V_kJ_per_mol": 70.0, "log10_of_the_rate_per_second_with_1_mol_per_L_of_etchant": {"ωB97M-V": 2.5, "PBE0-D3(BJ)": 3.4, "r²SCAN-D4": 5.7, "LC-ωPBE-D3(BJ)": 1.7, "ωB97M-V in C-PCM": 3.3}}], "net_reaction": {"about": "That bond's reaction with the neutral reagent, between separate molecules in the continuum with no explicit water, each at 1 mol/L but for water, which is pure. Against eight measured equilibria, ωB97M-V's net reactions are 28 kJ/mol (109%) too favourable for the four in which HF replaces a borate's OH, and 6 (47%) off on average for the rest. Against the NBS tables (Wagman et al., J. Phys. Chem. Ref. Data 11, Suppl. 2, 1982), ωB97M-V in SMD hydrates a lone HF 14 kJ/mol (43%) too weakly, and a water 4 kJ/mol (16%) too strongly, which by itself makes the side with HF too high.", "smiles": "F + O[Si](O)(O)O[Si](O)(O)N[SiH3] >> N[SiH3] + O[Si](O)(O)O[Si](O)(O)F", "free_energy_at_25_C_kJ_per_mol": {"ωB97M-V": -68.6, "PBE0-D3(BJ)": -64.0, "r²SCAN-D4": -74.2, "LC-ωPBE-D3(BJ)": -61.9, "CCSD(T)": -69.9, "ωB97M-V in C-PCM": -72.2}, "energy_without_thermal_terms_by_ωB97M-V_kJ_per_mol": -58.9}, "other_saddles_or_held_points": {"about": "These are the structures' own B3LYP-D4 energies, with no thermal terms, above the reactants' complex. None is on the paths above.", "list": [{"between": ["the products' complex", "an adduct"], "is_a_saddle": true, "energy_kJ_per_mol": 46.9, "changing_bonds_ang": ["Si–N 2.24"]}, {"between": ["the reactants' complex", "an adduct"], "is_a_saddle": true, "energy_kJ_per_mol": 76.6, "changing_bonds_ang": ["Si–F 2.30"]}, {"between": ["intermediate 1", "an adduct"], "is_a_saddle": true, "energy_kJ_per_mol": 82.5, "changing_bonds_ang": ["N–H 1.21", "O–H 1.33", "O–H 1.63"]}]}, "starts_in_the_search": 9783, "series": ["Si(OH)₂R–NHSiH₃, in which what changes is the group R on the centre", "Si(OSi(OH)₃)(OH)₂–NHSiH₃ with each etchant"], "structures_ang": {"the separate cluster": ["O -2.575 -1.842 -0.080", "Si -1.360 -1.075 -0.852", "O -0.640 -1.980 -2.007", "O -1.985 0.238 -1.595", "O -0.277 -0.688 0.290", "Si 0.190 0.273 1.528", "O 0.645 -0.624 2.820", "O -1.072 1.108 2.158", "N 1.421 1.245 0.867", "Si 2.025 1.239 -0.762", "H -3.312 -2.202 -0.596", "H -0.121 -2.755 -1.745", "H -1.404 0.783 -2.149", "H 1.427 -1.189 2.734", "H -1.462 1.815 1.622", "H 1.875 1.906 1.500", "H 2.972 2.371 -0.892", "H 2.731 -0.025 -1.098", "H 0.921 1.402 -1.743"], "the reactants' complex": ["O 1.485 1.274 -2.176", "Si 1.771 0.503 -0.773", "O 3.189 -0.279 -1.031", "O 1.978 1.495 0.507", "O 0.551 -0.533 -0.480", "Si -0.497 -1.295 0.521", "O -1.969 -0.605 0.384", "O 0.008 -1.250 2.078", "N -0.489 -2.921 -0.008", "Si 0.365 -3.582 -1.362", "F -2.070 1.865 -0.227", "O -0.579 0.961 3.511", "O -1.042 2.008 -2.587", "O -0.283 2.650 1.401", "H 0.541 1.545 -2.365", "H 3.620 -0.707 -0.278", "H 1.175 1.966 0.857", "H -2.026 0.372 0.148", "H -0.234 -0.456 2.625", "H -1.018 -3.592 0.548", "H -0.007 -5.014 -1.469", "H 1.840 -3.486 -1.211", "H 0.011 -2.895 -2.631", "H -0.518 1.656 2.807", "H -1.502 0.977 3.803", "H -1.478 1.949 -1.687", "H -1.513 1.368 -3.142", "H -1.011 2.408 0.747", "H -0.300 3.614 1.491"], "saddle 1": ["O 2.091 1.267 -2.158", "Si 1.767 0.721 -0.648", "O 3.157 0.126 -0.036", "O 1.264 1.927 0.341", "O 0.644 -0.447 -0.758", "Si -0.737 -1.092 -0.156", "O -1.596 -2.028 -1.217", "O 0.008 -2.344 0.727", "N -1.521 -0.281 1.136", "Si -1.177 -0.480 2.816", "F -1.712 0.484 -1.354", "O 2.608 -2.057 1.474", "O -0.290 1.161 -3.457", "O -1.181 2.850 -0.387", "H 1.286 1.306 -2.737", "H 3.050 -0.678 0.538", "H 0.385 2.337 0.130", "H -2.134 -1.485 -1.814", "H -0.555 -3.056 1.060", "H -2.111 0.511 0.891", "H 0.261 -0.286 3.143", "H -1.563 -1.821 3.329", "H -1.963 0.543 3.552", "H 3.098 -2.842 1.186", "H 1.665 -2.236 1.225", "H -0.642 2.011 -3.761", "H -0.870 0.897 -2.692", "H -1.481 1.975 -0.751", "H -1.751 3.017 0.378"], "intermediate 1": ["O -1.536 -3.026 0.219", "Si -0.112 -2.226 0.042", "O 0.951 -3.001 1.032", "O 0.319 -2.390 -1.537", "O -0.225 -0.689 0.488", "Si -0.195 0.972 0.055", "O -1.190 0.687 -1.292", "O 1.501 0.901 -0.190", "N -0.843 1.498 1.575", "Si -1.160 3.111 2.082", "F -0.118 2.680 -0.429", "O 2.339 -0.699 -2.251", "O -3.173 -1.189 -1.048", "O 2.870 -1.010 1.299", "H -2.271 -2.530 -0.216", "H 1.730 -2.428 1.232", "H 1.058 -1.819 -1.866", "H -1.407 1.492 -1.783", "H 1.894 1.771 -0.354", "H -1.055 0.760 2.243", "H 0.047 3.978 2.143", "H -1.713 3.033 3.464", "H -2.167 3.822 1.249", "H 2.091 -0.043 -1.554", "H 2.172 -0.248 -3.092", "H -2.487 -0.485 -1.176", "H -3.440 -1.444 -1.943", "H 3.695 -1.184 0.822", "H 2.424 -0.296 0.784"], "saddle 2": ["O -0.796 -0.396 -3.034", "Si -0.769 0.598 -1.731", "O -2.044 1.627 -1.871", "O 0.593 1.485 -1.721", "O -0.900 -0.261 -0.363", "Si -0.212 -1.049 0.920", "O -1.253 -1.690 2.063", "O 1.463 -1.204 1.028", "N -0.080 0.549 1.923", "Si -1.564 1.323 2.493", "F -0.258 -2.581 0.034", "O 2.712 -0.380 -1.523", "O 1.254 2.220 0.580", "O 0.967 -2.408 -2.444", "H -0.192 -1.179 -2.959", "H -2.936 1.249 -1.864", "H 2.088 0.344 -1.746", "H -1.560 -2.585 1.856", "H 0.573 1.384 1.271", "H 0.525 0.367 2.732", "H -2.646 1.135 1.504", "H -1.974 0.774 3.806", "H -1.308 2.777 2.651", "H 1.777 -2.076 0.746", "H 2.497 -0.567 -0.589", "H 0.927 3.105 0.797", "H 0.874 1.865 -0.777", "H 0.543 -2.628 -1.588", "H 1.698 -1.799 -2.192"], "intermediate 2": ["O -1.068 -0.488 -2.807", "Si -0.818 0.578 -1.562", "O -2.069 1.661 -1.678", "O 0.580 1.326 -1.613", "O -1.027 -0.250 -0.148", "Si -0.222 -1.134 0.985", "O -1.121 -1.865 2.182", "O 1.445 -1.109 1.045", "N -0.165 0.460 2.145", "Si -1.686 1.404 2.299", "F -0.220 -2.578 0.024", "O 2.603 -0.270 -2.146", "O 1.567 2.233 0.633", "O 0.919 -2.427 -2.518", "H -0.422 -1.233 -2.834", "H -2.967 1.303 -1.625", "H 1.851 0.370 -1.929", "H -1.377 -2.777 1.983", "H 0.553 1.091 1.729", "H 0.200 0.191 3.066", "H -1.663 2.457 1.268", "H -2.854 0.519 2.146", "H -1.692 2.015 3.649", "H 1.871 -1.821 0.548", "H 3.101 -0.358 -1.319", "H 1.287 3.155 0.723", "H 1.177 1.924 -0.249", "H 0.601 -2.637 -1.618", "H 1.615 -1.737 -2.379"], "saddle 3": ["O -0.350 1.541 -1.678", "Si -1.369 0.329 -1.614", "O -1.474 -0.564 -3.004", "O -2.904 0.874 -1.315", "O -0.990 -0.755 -0.418", "Si 0.173 -1.238 0.603", "O -0.291 -2.205 1.856", "O 1.511 -0.314 0.751", "N -0.852 0.386 2.070", "Si -0.410 0.257 3.767", "F 0.868 -2.447 -0.325", "O 1.983 0.818 -2.700", "O 0.922 2.307 0.451", "O 1.058 -1.749 -3.117", "H 0.414 2.085 -0.400", "H -0.649 -1.071 -3.190", "H -3.602 0.207 -1.233", "H -0.060 -3.140 1.749", "H -1.849 0.239 1.902", "H -0.611 1.292 1.657", "H -0.662 1.528 4.497", "H -1.222 -0.815 4.383", "H 1.033 -0.054 3.872", "H 1.109 1.134 -2.311", "H 2.602 0.822 -1.955", "H 1.657 2.877 0.182", "H 1.390 0.671 0.745", "H 1.072 -2.143 -2.226", "H 1.503 -0.873 -3.000"], "the products' complex": ["O -1.567 -1.362 0.143", "Si -0.651 -1.849 -1.118", "O 0.208 -3.202 -0.815", "O -1.648 -2.275 -2.343", "O 0.350 -0.640 -1.580", "Si 1.458 0.429 -1.004", "O 0.876 1.946 -1.172", "O 1.955 0.026 0.446", "N -1.547 2.053 0.149", "Si -2.850 1.621 -0.930", "F 2.672 0.384 -2.082", "O -0.151 -0.133 2.081", "O 2.307 -2.587 0.769", "O 3.218 1.773 2.020", "H -1.107 -0.943 0.918", "H 0.998 -3.080 -0.221", "H -2.309 -1.628 -2.633", "H -0.005 2.093 -0.713", "H 2.128 -2.797 1.698", "H -1.310 1.370 0.875", "H -3.317 2.887 -1.546", "H -2.356 0.721 -1.998", "H -3.997 0.959 -0.256", "H 0.702 -0.064 1.562", "H 0.052 -0.689 2.847", "H -1.657 2.963 0.600", "H 2.232 -1.588 0.705", "H 2.743 1.135 1.417", "H 2.574 2.478 2.183"]}, "run_times": ["search by a learned potential (OrbMol-v2) plus a model of solvation (29 atoms): 1,033 s on 32 vCPUs (AMD EPYC).", "convergence of saddles, with the descents to their ends, by B3LYP-D4 in C-PCM water, in PySCF, 6 runs (29 atoms): 621 to 1,638 s each on 16 vCPUs (AMD EPYC, Intel Xeon).", "relaxation of the lowest candidates by B3LYP-D4 in C-PCM water, in PySCF, 4 runs (29 atoms): 455 to 740 s each on 16 vCPUs (AMD EPYC).", "vibrations by B3LYP-D4 in C-PCM water, in PySCF, 7 runs (29 atoms): 616 to 1,050 s each on 32 vCPUs (AMD EPYC, Intel Xeon).", "search by a learned potential (OrbMol-v2) plus a model of solvation, 3 runs (10 to 19 atoms): 110 to 240 s each on 16 vCPUs (AMD EPYC, Intel Xeon).", "relaxation of the lowest candidates by B3LYP-D4 in C-PCM water, in PySCF, 2 runs (14 to 19 atoms): 283 to 333 s each on 8 vCPUs (AMD EPYC).", "vibrations by B3LYP-D4 in C-PCM water, in PySCF, 2 runs (14 to 19 atoms): 184 to 496 s each on 16 vCPUs (AMD EPYC).", "relaxation of the lowest candidates by B3LYP-D4 in C-PCM water, in PySCF, 3 runs (2 to 10 atoms): 12 to 149 s each on 4 vCPUs (AMD EPYC, Intel Xeon).", "vibrations by B3LYP-D4 in C-PCM water, in PySCF, 3 runs (2 to 10 atoms): 7 to 75 s each on 4 vCPUs (AMD EPYC, Intel Xeon).", "search by a learned potential (OrbMol-v2) plus a model of solvation, 2 runs (2 to 7 atoms): 11 to 22 s each on 4 vCPUs (AMD EPYC).", "def2-TZVPD single points in PySCF, in four functionals in SMD water, and in ωB97M-V also in C-PCM and a vacuum, 7 runs (29 atoms): 663 to 1,040 s each on 8 vCPUs (AMD EPYC, Intel Xeon).", "def2-TZVPD single points in PySCF, in four functionals in SMD water, and in ωB97M-V also in C-PCM and a vacuum, 5 runs (2 to 19 atoms): 11 to 468 s each on 4 vCPUs (AMD EPYC, Intel Xeon)."]}